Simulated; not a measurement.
{"formula": "BaAsF", "space_group": "Cmcm", "property": "lattice thermal conductivity", "of": {"temperature_K": 300}, "method": {"name": "the phonons' Boltzmann equation with three-phonon, four-phonon and isotope scattering but none by electrons, and wave-like tunnelling between branches, on forces from r²SCAN+rVV10", "program": "The DFT code, phono3py 4.13 and FourPhonon 1.3, with our own scripts for the force constants", "known_error": "In our test on six metals, against the lattice's part in published calculations that have the electrons' scattering, three came within 15% and three were about 2 to 4 times too high, and four carbides and nitrides that we checked for their high values were 4 to 9 times too high."}, "notes": ["The crystal is taken as perfectly ordered, and any mixing of its elements on one kind of site, as in a solid solution, would usually lower the conductivity, and greatly if their masses differ widely.", "The conductivity is a mean over directions, for the perfect lattice as it is at 0 K, whether or not that survives to this temperature.", "The force constants were fitted to the forces in 156 randomly displaced supercells, without the long-range forces of Born charges, which need a gap.", "The strongest bonds set the cubic forces' share, which says little of a loosely held atom.", "The carriers' medians are weighted by the heat that each mode carries, and that of the free path needn't be the product of the other two. These medians follow whichever modes still carry the heat, so more scattering can raise them.", "Branches are counted from the lowest at each wavevector.", "The phonons' mesh has 1,950 wavevectors, and a listed mode's share of the heat is that of all its equivalent wavevectors together. The modes nearest Γ also stand for the longer waves that the mesh misses, so their shares, and those of the lowest frequencies, depend on the mesh.", "Tunnelling between branches is in the conductivity, and is left out of the shares of the heat and of the medians.", "The heat capacity and the diffusivity too are the vibrations' alone.", "The supercells' electrons are smeared by 0.2 eV, which weakens any anomaly that comes from the Fermi surface.", "Wavevectors q are in the reciprocal axes of the conventional cell. After ≡ comes the shortest equivalent one."], "structure": {"cell": {"a": 4.471, "b": 14.614, "c": 4.336}, "sites": [["Ba", "4c", 0, 0.1503, 0.25], ["As", "4c", 0, 0.4586, 0.25], ["F", "4c", 0, 0.7463, 0.25]], "relaxed_in": "r²SCAN+rVV10", "starting_structure": "a calculated one from the Alexandria database"}, "values": {"conductivity_W_per_m_K": 3.4, "conductivity_by_axis_W_per_m_K": {"a": 3.6, "b": 2.4, "c": 4.2}, "isotopically_pure_conductivity_W_per_m_K": 3.4, "conductivity_in_100_nm_grains_W_per_m_K": 2.6, "conductivity_by_axis_within_one_100_nm_grain_W_per_m_K": {"a": 2.8, "b": 1.8, "c": 3.4}, "frequency_below_which_heat_is_carried_in_100_nm_grains_cm-1": {"50%": 62, "90%": 169}, "percent_of_heat_by_the_lowest_three_branches_in_100_nm_grains": 70, "lattice_thermal_diffusivity_mm2_per_s": 2.0, "isochoric_heat_capacity_MJ_per_m3_K": 1.67, "heat_carriers": {"median_free_path_nm": 16, "median_speed_km_per_s": 1.8, "median_lifetime_ps": 9.3, "percent_of_heat_capacity_that_carries_half_the_heat": 4.1}, "frequency_below_which_heat_is_carried_cm-1": {"50%": 56, "90%": 101}, "percent_of_heat_by_frequency_cm-1": {"0 to 25": 16, "25 to 50": 25, "50 to 75": 34, "75 to 100": 15, "100 to 125": 1, "125 to 150": 0, "150 to 175": 0, "175 to 200": 1, "200 to 225": 2, "225 to 250": 4, "over 250": 1}, "percent_of_heat_by_branch": {"1": 26, "2": 20, "3": 29, "4": 5, "5": 5, "6": 3, "7 to 18": 11}, "modes_that_carry_the_most_heat": [{"branch": 3, "at": "q = (1/13, 0, 0)", "equivalent_wavevectors": 2, "frequency_cm-1": 22, "speed_km_per_s": 3.8, "lifetime_ps": 67, "percent_of_heat": 1.9}, {"branch": 3, "at": "q = (0, 0, 1/15)", "equivalent_wavevectors": 2, "frequency_cm-1": 22, "speed_km_per_s": 4.2, "lifetime_ps": 64, "percent_of_heat": 1.9}, {"branch": 3, "at": "q = (0, 1/5, 0)", "equivalent_wavevectors": 2, "frequency_cm-1": 16, "speed_km_per_s": 3.3, "lifetime_ps": 110, "percent_of_heat": 1.7}, {"branch": 1, "at": "q = (1/13, 0, 1/15)", "equivalent_wavevectors": 4, "frequency_cm-1": 20, "speed_km_per_s": 2.4, "lifetime_ps": 64, "percent_of_heat": 1.2}, {"branch": 1, "at": "q = (1/13, 1/5, 0)", "equivalent_wavevectors": 4, "frequency_cm-1": 13, "speed_km_per_s": 2.0, "lifetime_ps": 87, "percent_of_heat": 1.0}, {"branch": 3, "at": "q = (1/13, 0, 1/15)", "equivalent_wavevectors": 4, "frequency_cm-1": 29, "speed_km_per_s": 3.7, "lifetime_ps": 22, "percent_of_heat": 1.0}, {"branch": 3, "at": "q = (1/13, 1/5, 1/15)", "equivalent_wavevectors": 8, "frequency_cm-1": 35, "speed_km_per_s": 3.8, "lifetime_ps": 12, "percent_of_heat": 0.9}, {"branch": 1, "at": "q = (1/13, 1/5, 1/15)", "equivalent_wavevectors": 8, "frequency_cm-1": 18, "speed_km_per_s": 2.3, "lifetime_ps": 32, "percent_of_heat": 0.9}], "heat_capacity_weighted_anharmonic_linewidth_percent_of_frequency": 2.4, "cubic_forces_at_classical_thermal_displacements_percent_of_harmonic": 26, "four_phonon_percent_of_heat_carrying_phonons_scattering": 12, "tunnelling_percent_of_conductivity": 3}, "ground_state": {"method": "r²SCAN+rVV10", "program": "dft", "energy_above_hull_meV_per_atom": 0, "magnetic_order": "none"}, "notes_on_the_results": {"notes": ["In r²SCAN+rVV10 the crystal has no gap, or one of under 0.1 eV. Heat that electrons carry, which is most of a good metal's, is left out, and so is their scattering of phonons. In our test, InAs, InSb and black phosphorus, whose calculated gaps are under 0.1 eV, came within 13% of their measured conductivities. Cu, TiC and θ-TaN came within 15% of the lattice's part in published calculations that have that scattering, but W was 4 times as high. Al was about 2 to 3.5 times as high as published even without it. TiN, HfN, TaC and NbC, which were checked for their high values, were 4 to 9 times as high as published lattice parts.", "The conductivity would be 16% higher without four-phonon scattering, and 1% lower in the relaxation-time approximation.", "Our own correction for the longest sound waves, which phono3py's mesh samples poorly, gives 6% of the conductivity.", "The grains' walls are taken to scatter every phonon. The conductivity in grains includes 0.09 W/(m K) of tunnelling, which was calculated again with the walls' scattering added to the modes' widths. The values by axis within one grain include tunnelling.", "By the fitted force constants, the lowest optical mode at Γ is 84 cm⁻¹, moving the atoms mostly along a, with 59% of its kinetic energy on Ba and 40% on As; and the lowest mode of the waves that double the cell, at the zone-boundary point q = (1, 0, 0) ≡ (0, 1, 0), is 45 cm⁻¹, moving the atoms mostly along c, with 85% of its kinetic energy on Ba and 11% on F. A mode can be low because its atoms are heavy, so these shares needn't show which atom is held most loosely.", "A separate calculation of its harmonic spectrum, by frozen waves, found no imaginary mode at its own wavevectors."]}, "run_times": {"this_property": ["Drawing of randomly displaced supercells: 1 s on 4 vCPUs (AMD EPYC).", "r²SCAN+rVV10 single point, 160 runs: from 8 s (18 atoms, 48 k-points) to 47 s (30 atoms, 96 k-points) on 16 vCPUs (AMD EPYC), summing to 71 min.", "phono3py and FourPhonon, phonon Boltzmann transport with three-phonon scattering and randomly sampled four-phonon processes, after a fit of force constants to given forces (6 atoms, 1,950 three-phonon q-points): 5.6 min on 16 vCPUs (AMD EPYC).", "Together these used 20 vCPU-hours."]}}